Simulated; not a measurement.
{"formula": "BiScO4", "space_group": "P2/c", "property": "orbital make-up of the electronic states", "method": {"name": "r²SCAN, with Löwdin's projections of the states", "program": "our DFT code", "known_error": "In our tests on 61 crystals, our DFT code and VASP agreed within 0.05 eV on a centre and 1 point on a share nine times in ten, but another choice of orbitals often changes a share by 10 to 60% of itself, and typically moves a centre by 0.1 eV, or by 0.3 for an early metal's d and 0.7 for a metal's p."}, "notes": ["Our DFT code projects the states on free atoms' orbitals, made orthogonal by Löwdin's method, and our own script averages over energy, so counts and shares are approximate.", "A shell's centre is the mean energy of the middle 80% of its filled states, over all its element's atoms, and its marks are the means around their 10% and 90% points. Its count includes its share of the bonds, so a formally empty shell has one too.", "What a shell has below the lowest energy that is counted, as in the 2s bands of N, O and F, is left out, so its count can be short.", "Energies are from the valence-band top, and states are counted down to −12 eV, or −17 for Bi 6s. A shell may have gaps between its marks, so its centre is a mean and needn't be a level. Weight in a distant band can pull a mark far out, and the centre too.", "The shares of the highest filled and the lowest empty state are means over any states that are degenerate with them. Those within 0.3 eV can differ, since a flatter band nearby can outweigh that state.", "The rest of the states lies in shells that aren't named, such as most elements' outer s, or in no orbital, as between the atoms. Most metals' empty p shells aren't projected on, so their neighbours' counts and shares take in part of that weight.", "The d shell of Sc is wide enough to take in part of the neighbours' states, so its weight in the filled states can be too high.", "These states are calculated without spin–orbit coupling, which would split Bi 6p.", "The remaining notes are on the crystal's structure and ground state.", "The gap in r²SCAN is typically 20 to 30% too narrow, by our tests."], "structure": {"cell": {"a": 4.903, "b": 5.804, "c": 5.324, "beta": 91.31}, "sites": [["Bi", "2e", 0, 0.1751, 0.25], ["Sc", "2f", 0.5, 0.6643, 0.25], ["O", "4g", 0.2291, 0.1057, 0.9253], ["O", "4g", 0.2723, 0.3964, 0.4205]], "relaxed_in": "r²SCAN", "starting_structure": "a calculated one from the Open Quantum Materials Database"}, "values": {"filled_shells": {"Bi 6s": {"electrons_per_atom": 1.0, "centre_eV": -8.59, "lower_mark_eV": -9.3, "upper_mark_eV": -7.7}, "Bi 6p": {"electrons_per_atom": 1.1, "centre_eV": -3.89, "lower_mark_eV": -4.6, "upper_mark_eV": -2.4}, "Sc 3d": {"electrons_per_atom": 1.1, "centre_eV": -2.33, "lower_mark_eV": -4.4, "upper_mark_eV": -0.9}, "O 2p": {"electrons_per_atom": 5.0, "centre_eV": -1.87, "lower_mark_eV": -4.5, "upper_mark_eV": -0.4}}, "shares_within_0.3_eV_of_the_valence_band_top_percent": {"O 2p": 97, "Sc 3d": 2, "the rest": 1}, "shares_within_0.3_eV_of_the_conduction_band_bottom_percent": {"O 2p": 47, "Bi 6s": 29, "Sc 3d": 8, "the rest": 16}, "shares_of_the_highest_filled_state_percent": {"O 2p": 98, "Sc 3d": 1, "the rest": 1}, "shares_of_the_lowest_empty_state_percent": {"O 2p": 47, "Bi 6s": 27, "Sc 3d": 2, "the rest": 24}}, "ground_state": {"method": "r²SCAN", "program": "our DFT code", "energy_above_hull_meV_per_atom": 23, "magnetic_order": "none"}, "run_times": {"this_property": ["Our DFT code, r²SCAN single point with density of states (12 atoms, 5×5×5 k-mesh, 1,320-point k-mesh for the density of states): 22 s on 16 vCPUs (AMD EPYC)."]}}